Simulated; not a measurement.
{"formula": "Ta5N6", "space_group": "P6_3/mcm", "property": "Raman spectrum", "method": {"name": "harmonic modes at Γ, from force constants by perturbation theory in r²SCAN", "program": "The DFT code, with our own scripts for the modes and their symmetries", "known_error": "In our tests on 8 metals, half of 23 measured Raman lines were met within 2.1%, but three were 13 to 15% off."}, "notes": ["Only a few kinds of bond are examined in naming a mode's motion, so it may also stretch others.", "The lines' areas aren't calculated.", "The k-points can move a metal's low modes far: in our tests a denser mesh raised one by half in one metal, and made a large imaginary one real in another.", "The values leave out spin–orbit coupling."], "caution": "Some of these results are doubtful; see the notes after them.", "structure": {"cell": {"a": 5.185, "c": 10.421}, "sites": [["Ta", "4d", "1/3", "2/3", 0], ["Ta", "6g", 0.3241, 0, 0.25], ["N", "12k", 0.3414, 0, 0.6214]], "relaxed_in": "r²SCAN", "starting_structure": "a measured one from the Crystallography Open Database"}, "values": {"lines_allowed_by_symmetry": 14, "strongest_line_cm-1": null, "strongest_line_percent_of_area": null, "strongest_line_efficiency_1e-9_per_cm_per_sr": null, "total_efficiency_1e-9_per_cm_per_sr": null, "lines": [{"frequency_cm-1": 88, "symmetry": "E2g", "kinetic_energy_and_motion": "Ta 94%"}, {"frequency_cm-1": 125, "symmetry": "E1g", "kinetic_energy_and_motion": "Ta 97%"}, {"frequency_cm-1": 130, "symmetry": "E2g", "kinetic_energy_and_motion": "Ta 99%"}, {"frequency_cm-1": 183, "symmetry": "E1g", "kinetic_energy_and_motion": "Ta 98%"}, {"frequency_cm-1": 215, "symmetry": "A1g", "kinetic_energy_and_motion": "Ta 99%"}, {"frequency_cm-1": 218, "symmetry": "E2g", "kinetic_energy_and_motion": "Ta 99%"}, {"frequency_cm-1": 434, "symmetry": "E1g", "kinetic_energy_and_motion": "N 98%"}, {"frequency_cm-1": 486, "symmetry": "E2g", "kinetic_energy_and_motion": "N 95%"}, {"frequency_cm-1": 546, "symmetry": "A1g", "kinetic_energy_and_motion": "N 99%"}, {"frequency_cm-1": 550, "symmetry": "E1g", "kinetic_energy_and_motion": "N 97%; stretches Ta–N"}, {"frequency_cm-1": 600, "symmetry": "E2g", "kinetic_energy_and_motion": "N 98%; stretches Ta–N"}, {"frequency_cm-1": 604, "symmetry": "E1g", "kinetic_energy_and_motion": "N 100%; stretches Ta–N"}, {"frequency_cm-1": 613, "symmetry": "E2g", "kinetic_energy_and_motion": "N 99%; stretches Ta–N"}, {"frequency_cm-1": 677, "symmetry": "A1g", "kinetic_energy_and_motion": "N 100%; stretches Ta–N"}], "optical_modes_by_where_symmetry_allows_them": {"Raman": "3A1g + 5E1g + 6E2g", "infrared": "3A2u + 5E1u", "neither Raman nor infrared": "A1u + 3A2g + 2B1g + 4B1u + 3B2g + 2B2u + 5E2u"}}, "ground_state": {"method": "r²SCAN", "program": "dft", "energy_above_hull_meV_per_atom": 18, "magnetic_order": "none"}, "notes_on_the_results": {"notes": ["In r²SCAN the crystal has no gap, so any laser would be in resonance.", "A separate calculation of its harmonic spectrum, by frozen waves, found no imaginary mode at its own wavevectors."]}, "run_times": {"this_property": ["r²SCAN DFPT Γ-point phonons with their ground state (22 atoms, 500 k-points): 22 min on 16 vCPUs (AMD EPYC)."]}}